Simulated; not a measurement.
{"material": "amorphous SiO₂/largely crystalline HfO₂ with an oxide layer of 50% Ce and 50% Gd, at 10.9×10¹⁴ cations/cm²", "family": "thinner and thicker dipole layers between amorphous silica and largely crystalline hafnia", "design": {"dopant": "Ce", "codopant": "Gd", "share": 50, "cations": 12}, "added_cations_1e14_per_cm2": {"Ce": 5.44, "Gd": 5.44}, "method": "Learned potentials made this structure. NEP89 quenched the two films, and PET-MAD relaxed them, and then, with every mass set to 25 u, melted the middle of the stack at 5000 K, held it at 3200 K for 4.5 ps, cooled it to 1400 K in 9 ps and then to 100 K, and relaxed it. r²SCAN in VASP at 420 eV (PAW, Γ point, dipole correction) then relaxed it for up to 12 steps, towards 0.12 eV/Å. Atoms tagged 0 stayed where the potentials put them, and those tagged 2 moved as one body. A threshold shift is the vacuum step of a blank, which is the same stack with a layer of HfO₂, less this stack's. The learned potential is poor for open 4f shells, so it melted Y in place of Gd, and only the DFT relaxation tells the two apart. There Gd is trivalent, with its 4f electrons held in the core, so their levels are left out of the gap. Our DFT code has no PAW file of Eu, Gd or Yb with 4f in the core, so VASP calculated these cells. The undoped ones are our DFT code's. The blank's layer has as many cations as this one. What HSE06 adds to the blank is taken from a blank with eight. No cell was tested for whether bonds still join the silica to the hafnia.", "check_against_measurements": "At this dose the method failed its check. With La, Al and Y, mean shifts from the blank were 0.37 V off, where predicting no shift gives 0.29, though the three came out in the measured order. From the stack with no layer, which wasn't the check's zero, they were 0.20 V off. The measured values were interpolated or scaled from other doses, and the other elements and quantities are unchecked at this one. No measured shift was compared for Ce. Measured with Gd alone, in other stacks: about −0.35 V from a cap of unknown dose, though +0.11 V without the gate's silicon overlayer (Caraveo-Frescas et al., Applied Physics Letters, 2012).", "limits": "There is no silicon channel, gate metal or fixed charge, and the layer was put at the interface by hand. The potentials have no explicit long-range electrostatics. PET-MAD's energies favour large dipoles more than r²SCAN's do, so it probably exaggerates differences between layers. The slab's free faces can set its gap. The melt's height is fixed by an assumed volume for each oxide, which the added thickness mostly repeats.", "note": "This is one small glass. Its step scatters from glass to glass by 0.6 to 1.2 V, depending on the layer, so only the mean of many is a prediction. A state's shares are of its weight inside VASP's PAW spheres, and another division would give other shares.", "zero_of_the_shifts": "The blank only adds HfO₂ to HfO₂, which should shift nothing, yet its vacuum step lies 0.41 ± 0.05 V from that of the stack with no layer, for an unknown cause. So the zero of these shifts is unsure by about that much, and those from the blank were mostly more negative than the measured ones.", "threshold_shift_of_all_cells_V": {"mean": -0.702, "standard_error": 0.07, "cells": 125, "mean_from_the_stack_with_no_layer": -0.285}, "r2SCAN": {"vacuum_step_hafnia_less_silica_eV": -0.399, "slab_gap_eV": 1.716, "highest_filled_state_shares": {"Si": 0.0, "O": 0.86, "Hf": 0.02, "Gd": 0.02, "Ce": 0.1}, "lowest_empty_state_shares": {"Si": 0.0, "O": 0.02, "Hf": 0.01, "Gd": 0.0, "Ce": 0.97}, "threshold_shift_V": -1.125, "largest_force_left_eV_per_angstrom": 0.226, "dopants": {"Ce": {"effective_coordination_number": 5.54, "oxygen_bond_angstrom": 2.261, "share_of_its_oxygens_on_Si": 0.28, "share_of_its_oxygens_on_Hf": 0.59}, "Gd": {"effective_coordination_number": 5.22, "oxygen_bond_angstrom": 2.288, "share_of_its_oxygens_on_Si": 0.41, "share_of_its_oxygens_on_Hf": 0.59}}, "Si_O_Si_bridges": 39, "oxygens_on_one_Si": 17, "O_O_bonds": 0}, "structure_from_the_learned_potentials": {"cell_angstrom": [10.5, 10.5, 31.0], "elements": "Si O O O O O O O O O Si Si O Si O O O O O Si O O Si Si Si O O Si O O O O O Si Si Si Si O O O Si O Si O O Si O Si O O O O O O O Si Si O O Si O Si Si O O Si O O O O O Si Hf Hf O Hf Hf O O O Hf O Hf O O O O O O O O O O O Hf Hf O O O O O O O O O O O Hf O O O Hf O Hf Hf O Hf O O Hf O Hf Hf O O Hf O O Hf O O Hf Hf O Hf O O O Hf O Hf O O Hf O O Gd Ce O Gd O O Gd O O Ce Gd O O O Ce O Ce O O Gd O O O Ce Ce O O Gd O O O", "tags": "010010000000111110100001100110100011110101010110101010110010011000011110111212122212222222211122112221121221121212111212122211122111212111121221111111111111111111111111111111111", "positions_angstrom": [[1.001, 0.464, 6.303], [0.77, 9.335, 10.012], [0.733, 9.462, 5.676], [10.414, 1.648, 5.961], [10.246, 9.428, 16.154], [9.079, 9.995, 8.64], [3.467, 5.588, 7.515], [7.79, 6.24, 5.315], [2.524, 7.428, 5.69], [0.857, 7.606, 7.628], [3.625, 1.691, 6.766], [9.263, 5.832, 5.898], [0.051, 1.406, 10.099], [5.351, 1.197, 14.279], [7.796, 9.662, 17.79], [7.128, 4.186, 12.516], [5.427, 7.386, 9.716], [1.061, 4.887, 7.864], [2.3, 10.065, 15.626], [0.24, 6.236, 8.258], [2.949, 3.075, 7.253], [9.174, 3.035, 7.994], [0.988, 7.881, 6.025], [6.623, 4.962, 11.235], [3.512, 5.019, 11.012], [4.939, 6.402, 5.367], [7.831, 2.153, 5.937], [0.945, 9.44, 15.069], [3.036, 4.272, 9.626], [4.55, 7.909, 7.447], [4.369, 10.497, 10.505], [6.599, 3.22, 7.994], [0.977, 0.293, 7.909], [2.572, 4.368, 8.127], [9.619, 2.372, 11.043], [0.057, 0.025, 9.23], [0.595, 5.203, 11.203], [7.269, 8.992, 10.452], [10.41, 6.859, 5.305], [6.819, 6.55, 11.647], [3.802, 6.824, 6.482], [8.174, 2.345, 10.22], [9.294, 2.764, 6.371], [7.482, 4.728, 9.835], [5.089, 1.95, 6.099], [6.199, 7.904, 11.064], [5.057, 4.483, 11.036], [7.906, 3.385, 8.972], [3.798, 7.113, 15.165], [3.947, 0.714, 8.0], [6.788, 1.649, 13.615], [9.305, 6.053, 7.522], [10.163, 3.928, 10.91], [6.349, 5.993, 7.477], [5.52, 10.495, 15.314], [4.125, 9.857, 12.102], [7.565, 9.588, 8.971], [6.233, 4.165, 5.54], [2.048, 4.555, 11.776], [6.339, 5.727, 5.87], [6.504, 0.295, 8.745], [4.957, 0.311, 9.121], [4.875, 6.353, 16.096], [2.498, 0.951, 5.855], [7.126, 8.416, 7.952], [6.422, 2.822, 6.408], [9.533, 4.225, 5.645], [0.403, 6.205, 9.877], [2.704, 9.199, 12.244], [3.552, 6.464, 11.669], [5.649, 7.629, 16.77], [5.906, 7.376, 8.182], [1.706, 2.786, 21.523], [0.411, 10.341, 20.4], [7.16, 5.045, 18.146], [8.902, 6.861, 25.266], [5.419, 7.813, 21.528], [1.898, 8.116, 23.682], [3.716, 9.239, 21.99], [1.901, 0.141, 23.877], [3.65, 9.528, 24.166], [5.4, 8.116, 23.684], [8.721, 3.619, 17.791], [0.154, 5.712, 25.69], [3.65, 2.905, 25.637], [8.901, 5.389, 23.88], [0.151, 8.151, 25.639], [5.399, 2.865, 23.68], [7.146, 2.904, 25.636], [7.15, 8.154, 25.641], [3.652, 0.464, 25.69], [8.436, 7.052, 16.053], [0.134, 4.041, 22.052], [0.427, 10.292, 13.753], [3.651, 4.276, 24.165], [0.151, 9.526, 24.168], [8.268, 1.636, 18.63], [5.532, 6.491, 19.862], [0.151, 2.903, 25.635], [7.15, 0.464, 25.695], [1.901, 2.866, 23.68], [7.17, 6.719, 21.847], [9.077, 9.458, 20.173], [3.651, 5.714, 25.693], [10.397, 2.447, 16.921], [8.9, 8.116, 23.684], [5.402, 0.14, 23.876], [9.309, 0.456, 17.15], [8.803, 4.34, 14.601], [5.4, 5.39, 23.877], [3.625, 3.193, 18.274], [7.15, 9.526, 24.17], [9.0, 1.13, 15.229], [1.902, 6.861, 25.264], [5.529, 2.7, 21.558], [7.158, 4.061, 22.048], [8.878, 7.946, 21.567], [8.9, 0.14, 23.881], [5.044, 1.124, 20.498], [5.401, 1.611, 25.264], [5.771, 5.196, 15.327], [8.9, 1.612, 25.265], [5.4, 6.861, 25.266], [7.149, 5.715, 25.69], [3.717, 6.626, 21.721], [3.702, 10.195, 20.037], [2.049, 6.427, 19.757], [0.151, 0.464, 25.691], [1.902, 1.613, 25.264], [2.215, 1.149, 20.398], [0.114, 6.814, 21.556], [1.983, 7.661, 21.563], [7.149, 4.277, 24.165], [1.938, 9.033, 20.076], [0.152, 4.277, 24.165], [3.532, 0.118, 18.109], [8.802, 3.972, 19.948], [8.607, 6.775, 19.779], [7.114, 5.319, 20.299], [1.903, 5.391, 23.874], [8.919, 2.834, 21.607], [3.647, 8.155, 25.636], [8.9, 2.865, 23.682], [6.895, 3.631, 14.411], [9.288, 10.078, 11.678], [5.413, 9.063, 19.832], [5.397, 3.649, 17.172], [7.152, 0.078, 19.873], [7.362, 3.065, 16.368], [0.079, 5.457, 19.757], [0.343, 0.355, 18.473], [4.964, 2.638, 14.974], [10.38, 2.933, 14.653], [7.36, 1.583, 21.489], [5.647, 3.851, 19.954], [8.582, 0.005, 13.525], [4.138, 9.351, 16.394], [0.314, 6.317, 12.348], [1.526, 3.69, 19.77], [9.975, 5.11, 17.728], [0.453, 8.766, 12.027], [0.956, 4.927, 14.587], [9.732, 6.409, 14.537], [4.213, 5.536, 17.339], [3.611, 3.593, 21.844], [1.931, 1.927, 18.155], [1.145, 7.905, 14.435], [9.112, 8.203, 13.476], [5.35, 8.765, 12.14], [3.649, 5.11, 19.621], [7.61, 7.426, 17.788], [9.595, 2.086, 12.629], [10.434, 1.538, 21.422], [2.457, 6.297, 13.639], [0.203, 9.256, 22.12], [7.114, 9.258, 21.962], [4.404, 0.644, 13.034]]}, "structure_after_r2SCAN": {"cell_angstrom": [10.5, 10.5, 31.0], "elements": "Si O O O O O O O O O Si Si O Si O O O O O Si O O Si Si Si O O Si O O O O O Si Si Si Si O O O Si O Si O O Si O Si O O O O O O O Si Si O O Si O Si Si O O Si O O O O O Si Hf Hf O Hf Hf O O O Hf O Hf O O O O O O O O O O O Hf Hf O O O O O O O O O O O Hf O O O Hf O Hf Hf O Hf O O Hf O Hf Hf O O Hf O O Hf O O Hf Hf O Hf O O O Hf O Hf O O Hf O O Gd Ce O Gd O O Gd O O Ce Gd O O O Ce O Ce O O Gd O O O Ce Ce O O Gd O O O", "tags": "010010000000111110100001100110100011110101010110101010110010011000011110111212122212222222211122112221121221121212111212122211122111212111121221111111111111111111111111111111111", "positions_angstrom": [[1.001, 0.464, 6.303], [0.804, 9.204, 9.938], [0.733, 9.462, 5.676], [10.414, 1.648, 5.961], [10.396, 8.868, 16.186], [9.079, 9.995, 8.64], [3.467, 5.588, 7.515], [7.79, 6.24, 5.315], [2.524, 7.428, 5.69], [0.857, 7.606, 7.628], [3.625, 1.691, 6.766], [9.263, 5.832, 5.898], [0.053, 1.307, 10.114], [5.487, 0.912, 14.326], [8.027, 8.92, 17.898], [7.085, 4.097, 12.558], [5.446, 7.346, 9.719], [1.061, 4.887, 7.864], [2.416, 9.708, 15.747], [0.24, 6.236, 8.258], [2.949, 3.075, 7.253], [9.174, 3.035, 7.994], [0.988, 7.881, 6.025], [6.636, 4.91, 11.279], [3.518, 4.953, 11.005], [4.939, 6.402, 5.367], [7.831, 2.153, 5.937], [1.076, 9.1, 15.098], [3.092, 4.256, 9.595], [4.55, 7.909, 7.447], [4.429, 10.52, 10.528], [6.599, 3.22, 7.994], [0.977, 0.293, 7.909], [2.572, 4.368, 8.127], [9.607, 2.256, 11.054], [0.082, -0.062, 9.234], [0.625, 5.057, 11.188], [7.277, 8.97, 10.452], [10.41, 6.859, 5.305], [6.829, 6.506, 11.663], [3.802, 6.824, 6.482], [8.17, 2.3, 10.202], [9.294, 2.764, 6.371], [7.493, 4.702, 9.87], [5.089, 1.95, 6.099], [6.224, 7.862, 11.061], [5.067, 4.452, 11.058], [7.906, 3.385, 8.972], [3.881, 6.662, 15.414], [3.947, 0.714, 8.0], [6.898, 1.425, 13.644], [9.305, 6.053, 7.522], [10.162, 3.809, 10.914], [6.349, 5.993, 7.477], [5.666, 10.093, 15.225], [4.171, 9.834, 12.075], [7.565, 9.588, 8.971], [6.233, 4.165, 5.54], [2.082, 4.368, 11.72], [6.339, 5.727, 5.87], [6.504, 0.295, 8.745], [4.964, 0.339, 9.125], [4.983, 5.867, 16.314], [2.498, 0.951, 5.855], [7.126, 8.416, 7.952], [6.422, 2.822, 6.408], [9.533, 4.225, 5.645], [0.403, 6.124, 9.89], [2.729, 9.234, 12.155], [3.468, 6.389, 11.691], [5.816, 7.086, 17.003], [5.906, 7.376, 8.182], [1.83, 2.046, 21.582], [0.522, 9.626, 20.474], [7.222, 4.398, 18.274], [9.031, 6.077, 25.331], [5.532, 7.063, 21.633], [2.028, 7.331, 23.747], [3.814, 8.484, 22.065], [2.031, -0.644, 23.941], [3.78, 8.743, 24.23], [5.53, 7.331, 23.749], [8.836, 3.01, 17.823], [0.284, 4.927, 25.754], [3.78, 2.12, 25.702], [9.031, 4.604, 23.945], [0.28, 7.367, 25.703], [5.529, 2.081, 23.745], [7.276, 2.119, 25.701], [7.28, 7.37, 25.706], [3.782, -0.32, 25.755], [8.277, 6.552, 15.807], [0.26, 3.295, 22.118], [0.523, 10.03, 13.85], [3.781, 3.492, 24.23], [0.28, 8.742, 24.233], [8.186, 1.028, 18.482], [5.622, 5.726, 20.039], [0.281, 2.119, 25.7], [7.28, -0.32, 25.76], [2.031, 2.082, 23.745], [7.291, 5.966, 21.964], [9.187, 8.757, 20.29], [3.781, 4.929, 25.758], [10.49, 1.992, 17.01], [9.03, 7.331, 23.749], [5.532, -0.644, 23.941], [9.349, -0.179, 17.211], [8.916, 4.072, 14.454], [5.529, 4.606, 23.942], [3.757, 2.529, 18.339], [7.28, 8.742, 24.235], [9.018, 0.594, 15.357], [2.032, 6.076, 25.329], [5.671, 1.947, 21.623], [7.299, 3.3, 22.126], [8.98, 7.231, 21.66], [9.03, -0.645, 23.946], [5.149, 0.37, 20.615], [5.531, 0.827, 25.329], [5.874, 4.79, 15.439], [9.03, 0.828, 25.33], [5.53, 6.077, 25.331], [7.279, 4.93, 25.755], [3.803, 5.895, 21.821], [3.818, 9.45, 20.139], [2.166, 5.732, 19.854], [0.281, -0.32, 25.756], [2.032, 0.829, 25.328], [2.342, 0.408, 20.478], [0.218, 6.1, 21.636], [2.093, 6.953, 21.632], [7.279, 3.493, 24.23], [2.045, 8.329, 20.128], [0.282, 3.493, 24.23], [3.7, -0.566, 18.219], [8.926, 3.24, 19.999], [8.671, 6.088, 19.905], [7.221, 4.596, 20.416], [2.033, 4.607, 23.939], [9.054, 2.107, 21.682], [3.776, 7.37, 25.7], [9.03, 2.081, 23.747], [7.012, 3.385, 14.426], [9.449, 9.86, 11.667], [5.526, 8.33, 19.957], [5.548, 3.068, 17.258], [7.245, -0.686, 19.9], [7.631, 2.745, 16.276], [0.197, 4.768, 19.851], [0.322, -0.213, 18.6], [5.092, 2.271, 15.129], [10.462, 2.609, 14.696], [7.514, 0.857, 21.448], [5.784, 3.111, 20.041], [8.643, -0.302, 13.528], [4.344, 8.859, 16.407], [0.38, 6.114, 12.373], [1.638, 2.962, 19.843], [9.791, 4.783, 17.764], [0.6, 8.576, 11.984], [1.067, 4.563, 14.636], [9.795, 6.16, 14.468], [4.335, 4.948, 17.491], [3.743, 2.831, 21.9], [2.081, 1.209, 18.178], [1.339, 7.629, 14.353], [9.213, 7.977, 13.459], [5.365, 8.708, 12.135], [3.776, 4.399, 19.759], [7.949, 6.569, 17.788], [9.614, 1.888, 12.624], [10.557, 0.814, 21.488], [2.566, 5.914, 13.772], [0.353, 8.523, 22.184], [7.23, 8.498, 22.048], [4.466, 0.55, 13.084]]}, "run_times": ["melt and quench of 2 cells with the learned potential PET-MAD, 64 runs (177 atoms): 2,506 to 5,642 s each on 4 vCPUs (AMD EPYC, Intel Xeon).", "r²SCAN relaxation in VASP, 128 runs (177 atoms): 2,319 to 20,330 s each on 16 vCPUs (AMD EPYC, Intel Xeon).", "HSE06 single point in VASP, 4 runs (177 atoms): 1,984 to 5,320 s each on 16 vCPUs (AMD EPYC)."]}